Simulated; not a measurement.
{"formula": "La2Zn7Ge", "space_group": "P-4m2", "property": "Bader charges", "method": {"name": "r²SCAN, with Bader's analysis of the density", "program": "our DFT code", "known_error": "In our tests on over 100 crystals, our DFT code's and VASP's mean charges of an element differed by 0.01 e in the median, and by about 0.3 e at most, in perchlorates, where our DFT code's match a calculation with all the electrons."}, "notes": ["Sites are numbered by element in the order of the structure's list, and are given only where an element's atoms differ by 0.05 e or more.", "A Bader charge is not an oxidation state: in a salt it's usually smaller, and in an alloy it also counts how the atoms share the space.", "Our own script averages the atoms' charges, and gives any maximum of the density on a bond between two like atoms of a non-metal or metalloid to those atoms.", "Electrons between the atoms, as in an electride, count as an atom's unless the density has a maximum there."], "structure": {"cell": {"a": 4.313, "c": 10.398}, "sites": [["La", "2g", 0, 0.5, 0.2496], ["Zn", "1a", 0, 0, 0], ["Zn", "1b", 0.5, 0.5, 0], ["Zn", "1c", 0.5, 0.5, 0.5], ["Zn", "2g", 0, 0.5, 0.6346], ["Zn", "2g", 0, 0.5, 0.8722], ["Ge", "1d", 0, 0, 0.5]], "relaxed_in": "r²SCAN", "starting_structure": "a calculated one from the Alexandria database"}, "values": {"mean_charges_e": {"La": 1.5, "Zn": -0.33, "Ge": -0.69}, "charges_of_unlike_sites_e": {"Zn1": -0.31, "Zn2": -0.29, "Zn3": -0.21, "Zn4": -0.3, "Zn5": -0.45}, "mean_basin_volumes_Å3": {"La": 22.9, "Zn": 17.9, "Ge": 22.2}}, "ground_state": {"method": "r²SCAN", "program": "our DFT code", "energy_above_hull_meV_per_atom": 51, "magnetic_order": "none"}, "run_times": {"this_property": ["Our DFT code, r²SCAN single point with Bader charges (10 atoms, 432 k-points): 53 s on 4 vCPUs (AMD EPYC)."]}}